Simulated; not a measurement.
{"material": "La(111) on YF₃(001) (β-YF₃ structure)", "family": "metal films on oxides and halides", "design": {"metal": "La(111)", "substrate": "YF3(001)"}, "interface": "La(111) on YF₃(001) (β-YF₃ structure)", "metal_structure": "fcc", "model": "A clean film on a clean face, at 0 K. It is strained to a common cell with at least six of its atoms to a layer, and never to a smaller one or a multiple of that, even where the two lattices match, so it usually meets the face at many different sites. The work of adhesion is the work to part them, or twice the metal's surface energy if that is less. The contact angle follows from it by the Young–Dupré equation.", "method": "r²SCAN+rVV10 with PAW at 450 eV, in the DFT code. The learned potential PET-MAD searched for the face's reconstruction and the film's placing, and DFT relaxed the lowest that it found, with the ceramic's lower half held and the film's outer layers rigid. There is no dipole correction. Each material's crystal and surface energy, and an insulator's band edges, were calculated once beforehand, and aren't among this design's timed runs.", "check_against_measurements": {"summary": "The work of adhesion was compared with published wetting, mostly read at second hand (Harding 1970, Ogino 1973, Li 1992, Gladkikh 2015, and others). Nearly all is of liquid drops, whose works were divided by 0.78, the median ratio of the liquids' measured tensions to the calculated surface energies. On 46 pairs, changes were 0.73 J/m² off, against 0.84 for predicting none, but changes of substrate alone were no better than predicting none, and Fe, Co and Ni on silica came out about 1 J/m² too low. So the least change is supported only for a change of metal. A single contact angle, fitted to all pairs, does better, at 0.60. Pairs that reacted in the laboratory were left out, though some are allowed here, such as Ti on MgO. The angle was not scored, and the height and the barrier are unchecked. Three pairs that were found later, on Y₂O₃ and BaTiO₃, were missed by 0.4 to 0.6 J/m², and leave those figures nearly as they are. Only 16 of the listed crystals were compared, so the rest are unchecked, as are films of Sb, Bi and compounds.", "properties": {"work of adhesion": {"bar": "missed, with an error in a change of 0.73 J/m² where at most 0.45 was allowed, and 73% of signs right where 80% were needed", "least_change_taken_as_resolved": "0.8 J/m²"}}, "failed": {"a work of adhesion's change between two substrates": "an error in a change of 0.68 J/m², against a bar of 0.45 and 0.60 for predicting no change"}}, "known_limit": "The work to part is the strained film's, while the metal's surface energy is the unstrained one. The contact angle, the cap on the work of adhesion and any interface energy therefore mix the two, and may be biased where the strain changes the film's area by over 5%, as it does in this cell. The size of that bias wasn't calculated.", "work_of_adhesion_J_per_m2": 0.99, "work_to_part_J_per_m2": 0.99, "work_to_part_before_sides_relax_J_per_m2": 1.48, "work_to_part_by_PET_MAD_J_per_m2": 1.13, "given_back_as_sides_relax_J_per_m2": {"film": 0.19, "ceramic": 0.3}, "contact_angle_degrees": 81, "metal_surface_energy_J_per_m2": 0.85, "ceramic_surface_energy_mean_of_both_faces_J_per_m2": 1.05, "first_layer_above_highest_ceramic_atom_angstrom": 1.99, "first_layer_to_nearest_ceramic_atom": {"La–F": {"least_angstrom": 2.47, "mean_angstrom": 2.71, "film_atoms": 10, "film_atoms_near_the_least": 9, "near_means_within_angstrom": 0.35}, "La–Y": {"least_angstrom": 3.61, "mean_angstrom": 3.71, "film_atoms": 10, "film_atoms_near_the_least": 10, "near_means_within_angstrom": 0.35}}, "in_the_top_angstrom_of_a_cell_of_the_bare_face": "3 F and 1 Y", "area_angstrom2": 130.6, "film_principal_strains": [0.0675, 0.0325], "angle_as_laid_between_film_shortest_in_plane_bond_and_face_shortest_repeat_degrees": 0.0, "k_mesh": [4, 2, 1], "electron_barrier_with_HSE06_edges_eV": 2.55, "ceramic_HSE06_gap_on_its_mesh_eV": 10.32, "barrier_range_over_the_middle_atoms_eV": 1.0, "barrier_definition": "The bulk's HSE06 conduction edge, lined up on the electrostatic potential at the slab's middle atoms, less the slab's r²SCAN+rVV10 Fermi level. The range is the span of those atoms' line-ups. That span is between single sites of a thin, relaxed slab, and isn't the mean's error. In 173 test designs the innermost atoms alone moved the mean by at most about 0.25 eV.", "bulk_HSE06_and_r2SCAN_edges_seconds_on_16_CPUs": 31, "crystals": ["YF₃ is indexed in Pnma, with a = 6.364 Å, b = 6.838 Å, c = 4.347 Å, as DFT relaxed it. It started from the Crystallography Open Database's entry 4124705, which PET-MAD relaxed first."], "structure_relaxed_by_PET_MAD": {"cell_angstrom": [[0.0, 6.838, 0.0], [-19.093, 0.0, 0.0], [0.0, 0.0, 30.198]], "elements": ["F", "F", "F", "F", "F", "F", "F", "F", "F", "Y", "Y", "Y", "Y", "Y", "Y", "F", "F", "F", "F", "F", "F", "F", "F", "F", "F", "F", "F", "F", "F", "F", "F", "F", "F", "Y", "Y", "Y", "Y", "Y", "Y", "F", "F", "F", "F", "F", "F", "F", "F", "F", "F", "F", "F", "F", "F", "F", "F", "F", "F", "Y", "Y", "Y", "Y", "Y", "Y", "F", "F", "F", "F", "F", "F", "F", "F", "F", "F", "F", "F", "F", "F", "F", "F", "F", "F", "Y", "Y", "Y", "Y", "Y", "Y", "F", "F", "F", "F", "F", "F", "F", "F", "F", "La", "La", "La", "La", "La", "La", "La", "La", "La", "La", "La", "La", "La", "La", "La", "La", "La", "La", "La", "La", "La", "La", "La", "La", "La", "La", "La", "La", "La", "La", "La", "La", "La", "La", "La", "La", "La", "La", "La", "La"], "positions_angstrom": [[-10.208, 3.184, 5.501], [-3.843, 3.184, 5.501], [-16.572, 3.184, 5.501], [-10.207, 0.232, 5.5], [-3.842, 0.232, 5.5], [-16.571, 0.232, 5.5], [-12.457, 5.128, 6.167], [-6.093, 5.128, 6.167], [-18.822, 5.128, 6.167], [-8.748, 1.709, 6.3], [-2.383, 1.709, 6.3], [-15.112, 1.709, 6.3], [-10.352, 5.128, 6.665], [-3.988, 5.128, 6.665], [-16.717, 5.128, 6.665], [-6.647, 1.709, 6.825], [-0.283, 1.709, 6.825], [-13.012, 1.709, 6.825], [-8.39, 3.858, 6.897], [-2.026, 3.858, 6.897], [-14.755, 3.858, 6.897], [-8.39, 6.398, 6.897], [-2.026, 6.398, 6.897], [-14.755, 6.398, 6.897], [-11.573, 3.779, 8.04], [-5.208, 3.779, 8.04], [-17.937, 3.779, 8.04], [-11.573, 6.478, 8.039], [-5.208, 6.478, 8.039], [-17.937, 6.478, 8.039], [-9.711, 1.71, 8.199], [-3.347, 1.71, 8.199], [-16.075, 1.71, 8.199], [-7.102, 5.129, 8.245], [-0.738, 5.129, 8.245], [-13.466, 5.129, 8.245], [-11.897, 1.71, 8.853], [-5.532, 1.71, 8.853], [-18.261, 1.71, 8.853], [-9.408, 5.129, 8.955], [-3.043, 5.129, 8.955], [-15.772, 5.129, 8.955], [-7.421, 2.987, 9.094], [-1.056, 2.987, 9.094], [-13.785, 2.987, 9.094], [-7.421, 0.432, 9.094], [-1.056, 0.432, 9.094], [-13.785, 0.432, 9.094], [-10.564, 2.999, 10.278], [-4.2, 2.97, 10.324], [-16.942, 2.954, 10.311], [-10.581, 0.442, 10.302], [-4.166, 0.451, 10.286], [-16.928, 0.441, 10.266], [-12.516, 5.128, 10.451], [-6.121, 5.144, 10.452], [-18.917, 5.091, 10.475], [-8.698, 1.724, 10.498], [-2.303, 1.723, 10.572], [-15.038, 1.689, 10.558], [-10.241, 5.127, 11.006], [-3.927, 5.139, 10.945], [-16.723, 5.119, 10.898], [-6.5, 1.711, 11.115], [-0.125, 1.716, 11.186], [-12.86, 1.745, 11.167], [-8.354, 3.847, 11.331], [-2.102, 3.871, 11.476], [-14.885, 3.828, 11.503], [-8.412, 6.45, 11.365], [-2.079, 6.423, 11.511], [-14.882, 6.341, 11.429], [-11.463, 3.867, 12.523], [-5.034, 3.928, 12.599], [-17.677, 3.924, 12.661], [-11.426, 6.359, 12.555], [-5.03, 6.406, 12.541], [-17.821, 6.404, 12.504], [-9.623, 1.807, 12.576], [-3.267, 1.647, 12.676], [-15.976, 1.625, 12.664], [-7.036, 5.184, 12.665], [-0.636, 5.162, 12.766], [-13.377, 5.093, 12.61], [-11.718, 1.694, 13.122], [-5.421, 1.749, 13.032], [-18.108, 1.729, 13.151], [-9.116, 5.033, 13.438], [-2.48, 5.131, 14.024], [-14.89, 5.143, 14.349], [-7.088, 3.166, 13.772], [-0.762, 3.094, 13.643], [-13.443, 3.072, 13.746], [-7.144, 0.394, 13.639], [-0.723, 0.368, 13.851], [-13.534, 0.365, 13.435], [-5.402, 10.645, 16.131], [-3.085, 7.117, 15.384], [-9.155, 10.516, 15.439], [-6.836, 7.037, 16.144], [-12.972, 10.719, 16.182], [-11.059, 7.282, 16.736], [-16.745, 10.924, 15.933], [-14.956, 7.493, 15.401], [-20.528, 10.569, 16.044], [-18.631, 7.033, 16.434], [-5.105, 5.832, 18.882], [-3.513, 9.15, 18.674], [-9.107, 5.834, 18.701], [-7.399, 9.435, 18.7], [-13.097, 6.059, 18.821], [-10.989, 9.553, 18.976], [-16.679, 5.963, 18.732], [-14.833, 9.358, 18.643], [-20.661, 5.976, 18.672], [-18.656, 9.466, 19.059], [-3.431, 7.156, 21.678], [-1.522, 3.737, 21.678], [-7.25, 7.156, 21.678], [-5.341, 3.737, 21.678], [-11.069, 7.156, 21.678], [-9.159, 3.737, 21.678], [-14.887, 7.156, 21.678], [-12.978, 3.737, 21.678], [-18.706, 7.156, 21.678], [-16.797, 3.737, 21.678], [-3.431, 9.436, 24.698], [-1.522, 6.016, 24.698], [-7.25, 9.436, 24.698], [-5.341, 6.016, 24.698], [-11.069, 9.436, 24.698], [-9.159, 6.016, 24.698], [-14.887, 9.436, 24.698], [-12.978, 6.016, 24.698], [-18.706, 9.436, 24.698], [-16.797, 6.016, 24.698]]}, "structure_relaxed_by_DFT": {"cell_angstrom": [[0.0, 6.838, 0.0], [-19.093, 0.0, 0.0], [0.0, 0.0, 30.198]], "elements": ["F", "F", "F", "F", "F", "F", "F", "F", "F", "Y", "Y", "Y", "Y", "Y", "Y", "F", "F", "F", "F", "F", "F", "F", "F", "F", "F", "F", "F", "F", "F", "F", "F", "F", "F", "Y", "Y", "Y", "Y", "Y", "Y", "F", "F", "F", "F", "F", "F", "F", "F", "F", "F", "F", "F", "F", "F", "F", "F", "F", "F", "Y", "Y", "Y", "Y", "Y", "Y", "F", "F", "F", "F", "F", "F", "F", "F", "F", "F", "F", "F", "F", "F", "F", "F", "F", "F", "Y", "Y", "Y", "Y", "Y", "Y", "F", "F", "F", "F", "F", "F", "F", "F", "F", "La", "La", "La", "La", "La", "La", "La", "La", "La", "La", "La", "La", "La", "La", "La", "La", "La", "La", "La", "La", "La", "La", "La", "La", "La", "La", "La", "La", "La", "La", "La", "La", "La", "La", "La", "La", "La", "La", "La", "La"], "positions_angstrom": [[-10.208, 3.184, 5.501], [-3.843, 3.184, 5.501], [-16.572, 3.184, 5.501], [-10.207, 0.232, 5.5], [-3.842, 0.232, 5.5], [-16.571, 0.232, 5.5], [-12.457, 5.128, 6.167], [-6.093, 5.128, 6.167], [-18.822, 5.128, 6.167], [-8.748, 1.709, 6.3], [-2.383, 1.709, 6.3], [-15.112, 1.709, 6.3], [-10.352, 5.128, 6.665], [-3.988, 5.128, 6.665], [-16.717, 5.128, 6.665], [-6.647, 1.709, 6.825], [-0.283, 1.709, 6.825], [-13.012, 1.709, 6.825], [-8.39, 3.858, 6.897], [-2.026, 3.858, 6.897], [-14.755, 3.858, 6.897], [-8.39, 6.398, 6.897], [-2.026, 6.398, 6.897], [-14.755, 6.398, 6.897], [-11.573, 3.779, 8.04], [-5.208, 3.779, 8.04], [-17.937, 3.779, 8.04], [-11.573, 6.478, 8.039], [-5.208, 6.478, 8.039], [-17.937, 6.478, 8.039], [-9.711, 1.71, 8.199], [-3.347, 1.71, 8.199], [-16.075, 1.71, 8.199], [-7.102, 5.129, 8.245], [-0.738, 5.129, 8.245], [-13.466, 5.129, 8.245], [-11.897, 1.71, 8.853], [-5.532, 1.71, 8.853], [-18.261, 1.71, 8.853], [-9.408, 5.129, 8.955], [-3.043, 5.129, 8.955], [-15.772, 5.129, 8.955], [-7.421, 2.987, 9.094], [-1.056, 2.987, 9.094], [-13.785, 2.987, 9.094], [-7.421, 0.432, 9.094], [-1.056, 0.432, 9.094], [-13.785, 0.432, 9.094], [-10.538, 3.006, 10.25], [-4.206, 2.977, 10.276], [-16.927, 2.971, 10.294], [-10.552, 0.442, 10.273], [-4.163, 0.444, 10.24], [-16.926, 0.424, 10.247], [-12.452, 5.14, 10.374], [-6.09, 5.155, 10.357], [-18.838, 5.041, 10.404], [-8.695, 1.731, 10.54], [-2.313, 1.721, 10.565], [-15.043, 1.679, 10.545], [-10.237, 5.129, 11.064], [-3.937, 5.142, 10.977], [-16.62, 5.109, 11.033], [-6.482, 1.708, 11.086], [-0.122, 1.707, 11.107], [-12.842, 1.741, 11.065], [-8.324, 3.847, 11.31], [-2.104, 3.869, 11.365], [-14.786, 3.78, 11.403], [-8.397, 6.462, 11.351], [-2.075, 6.427, 11.454], [-14.76, 6.349, 11.205], [-11.536, 3.87, 12.454], [-5.095, 3.929, 12.528], [-17.723, 3.849, 12.682], [-11.474, 6.402, 12.511], [-5.066, 6.429, 12.48], [-17.922, 6.366, 12.395], [-9.679, 1.821, 12.558], [-3.301, 1.686, 12.568], [-16.041, 1.604, 12.581], [-7.063, 5.216, 12.729], [-0.666, 5.095, 12.708], [-13.417, 5.152, 12.657], [-11.813, 1.723, 13.074], [-5.426, 1.757, 13.047], [-18.17, 1.627, 13.127], [-9.218, 5.015, 13.311], [-2.615, 5.031, 13.786], [-15.568, 5.303, 13.359], [-7.123, 3.152, 13.742], [-0.864, 2.961, 13.456], [-13.554, 3.162, 13.739], [-7.209, 0.465, 13.586], [-0.772, 0.272, 13.833], [-13.686, 0.466, 13.29], [-5.691, 10.692, 16.042], [-3.345, 6.764, 15.449], [-9.243, 10.449, 15.344], [-7.014, 6.979, 16.105], [-12.805, 10.257, 16.196], [-11.31, 7.034, 16.423], [-16.64, 10.999, 15.368], [-15.125, 7.413, 15.294], [-20.814, 10.288, 15.738], [-18.733, 6.685, 16.258], [-5.281, 5.671, 18.991], [-3.711, 8.95, 18.604], [-9.364, 5.609, 18.701], [-7.537, 9.258, 18.672], [-13.444, 5.837, 18.732], [-11.089, 9.218, 19.046], [-16.772, 5.724, 18.893], [-15.195, 9.082, 18.663], [-20.907, 5.735, 18.732], [-18.744, 9.39, 18.567], [-3.65, 7.215, 21.74], [-1.741, 3.796, 21.74], [-7.469, 7.215, 21.74], [-5.56, 3.796, 21.74], [-11.288, 7.215, 21.74], [-9.378, 3.796, 21.74], [-15.106, 7.215, 21.74], [-13.197, 3.796, 21.74], [-18.925, 7.215, 21.74], [-17.016, 3.796, 21.74], [-3.65, 9.495, 24.76], [-1.741, 6.075, 24.76], [-7.469, 9.495, 24.76], [-5.56, 6.075, 24.76], [-11.288, 9.495, 24.76], [-9.378, 6.075, 24.76], [-15.106, 9.495, 24.76], [-13.197, 6.075, 24.76], [-18.925, 9.495, 24.76], [-17.016, 6.075, 24.76]]}, "notes_on_the_results": {"warnings": ["Relaxed from where they part, the two sides would give 1.05 J/m². The work to part is less, since a side lies lower when it's relaxed as it was first made."]}, "run_times": ["search of a film's placings with PET-MAD (136 atoms): 215 s on 16 vCPUs (AMD EPYC).", "r²SCAN+rVV10 relaxation of a slab, 5 runs (40 to 136 atoms): 60 to 2,290 s each on 16 vCPUs (AMD EPYC, Intel Xeon).", "r²SCAN+rVV10 levels of a slab (136 atoms): 155 s on 16 vCPUs (AMD EPYC)."]}